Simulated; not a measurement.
{"series": "Ions by the loss of OH from RhClₙ(OH), in the gas", "what_changes": "the number of Cl ligands, n", "about": "These values are gathered from the members' own records, and the series may have further members that aren't given here. A pair of members is compared in the methods that have both. The methods disagree on it if two put it in opposite orders, each by more than any stated margin, and it's otherwise too close to tell if one is within that margin. Signs are counted likewise. A percentage is null where the mean size is within the margin. Agreement between methods doesn't show that they're right.", "quantities": [{"quantity": "the threshold at 0 K of dissociative attachment, with the electron on what is lost, in eV", "methods_and_checks": ["A threshold is the least energy that an electron has to bring for the parts at rest, with no barrier or resonance calculated, and a negative one means that the step gives out energy. Single points in PySCF, in a triple-zeta basis with diffuse functions (quadruple zeta for CCSD(T)), on ωB97X-D3(BJ) structures, with a shared spin–orbit shift and, unless the value is vertical, zero-point energy. A member may never have been made. Each ion has the lowest form that any start reached. Other isomers weren't searched for, and may lie lower. Thresholds of attachment aren't checked against measurements."], "members": [{"member": "e⁻ + Rh(OH) → Rh + OH⁻", "note": "The doublet of Rh lies too close to its quartet to be sure of its spin. One determinant may give only part of the spin–orbit lowering of the free Rh, so thresholds that produce it may be too high.", "ωB97M-V": 1.51, "PBE0-D3(BJ)": 1.34, "r²SCAN-D4": 1.44, "B2GP-PLYP-D3(BJ)": 1.22, "CCSD(T)": 1.24}, {"member": "e⁻ + RhCl(OH) → RhCl + OH⁻", "ωB97M-V": 1.21, "PBE0-D3(BJ)": 1.4, "r²SCAN-D4": 1.59, "B2GP-PLYP-D3(BJ)": 1.21, "CCSD(T)": 1.3}, {"member": "e⁻ + RhCl2(OH) → RhCl2 + OH⁻", "note": "The methods disagree on the spin of RhCl2(OH): the triplet is lower in r²SCAN-D4, by up to 0.03 eV. The relaxed RhCl2(OH) is taken as the singlet in every method.", "ωB97M-V": 0.39, "PBE0-D3(BJ)": 0.53, "r²SCAN-D4": 0.82, "B2GP-PLYP-D3(BJ)": 0.66, "CCSD(T)": 0.52}], "agreement": {"margin": 0.05, "all methods": {"on_each_member's_sign": {"agree": 3, "disagree": 0}, "on_each_pair's_order": {"agree": 2, "disagree": 1}}, "PBE0-D3(BJ) against ωB97M-V": {"on_each_member's_sign": {"agree": 3, "disagree": 0}, "on_each_pair's_order": {"agree": 2, "disagree": 1}, "mean_difference": 0.0533, "mean_absolute_difference_as_percent_of_the_mean_size": 16.1, "mean_absolute_difference_in_changes_between_members_as_percent_of_their_mean_size": 32.1}, "r²SCAN-D4 against ωB97M-V": {"on_each_member's_sign": {"agree": 3, "disagree": 0}, "on_each_pair's_order": {"agree": 2, "disagree": 1}, "mean_difference": 0.247, "mean_absolute_difference_as_percent_of_the_mean_size": 28.3, "mean_absolute_difference_in_changes_between_members_as_percent_of_their_mean_size": 44.6}, "B2GP-PLYP-D3(BJ) against ωB97M-V": {"on_each_member's_sign": {"agree": 3, "disagree": 0}, "on_each_pair's_order": {"agree": 2, "disagree": 0, "too_close_to_tell": 1}, "mean_difference": -0.00667, "mean_absolute_difference_as_percent_of_the_mean_size": 18.0, "mean_absolute_difference_in_changes_between_members_as_percent_of_their_mean_size": 50.0}, "CCSD(T) against ωB97M-V": {"on_each_member's_sign": {"agree": 3, "disagree": 0}, "on_each_pair's_order": {"agree": 2, "disagree": 1}, "mean_difference": -0.0167, "mean_absolute_difference_as_percent_of_the_mean_size": 15.8, "mean_absolute_difference_in_changes_between_members_as_percent_of_their_mean_size": 35.7}}}, {"quantity": "the threshold at 0 K of dissociative ionisation, in eV", "methods_and_checks": ["A threshold is the least energy that an electron has to bring for the parts at rest, with no barrier or resonance calculated, and a negative one means that the step gives out energy. Single points in PySCF, in a triple-zeta basis with diffuse functions (quadruple zeta for CCSD(T)), on ωB97X-D3(BJ) structures, with a shared spin–orbit shift and, unless the value is vertical, zero-point energy. A member may never have been made. Each ion has the lowest form that any start reached. Other isomers weren't searched for, and may lie lower. The check that follows covers only the members that are marked as within it. On 16 measured thresholds of dissociative ionisation (of halomethanes, three hydrides and three carbonyls), ωB97M-V is off by a mean of 0.25 eV (2.1%), which passes the limit of 3% that was set beforehand, as do its trends."], "members": [{"member": "e⁻ + Rh(OH) → Rh⁺ + OH + 2 e⁻", "note": "One determinant may give only part of the spin–orbit lowering of the free Rh⁺, so thresholds that produce it may be too high.", "ωB97M-V": 10.33, "PBE0-D3(BJ)": 10.44, "r²SCAN-D4": 10.76, "B2GP-PLYP-D3(BJ)": 10.35, "CCSD(T)": 10.45}, {"member": "e⁻ + RhCl(OH) → RhCl⁺ + OH + 2 e⁻", "ωB97M-V": 11.93, "PBE0-D3(BJ)": 11.89, "r²SCAN-D4": 11.98, "B2GP-PLYP-D3(BJ)": 11.99, "CCSD(T)": 12.03}, {"member": "e⁻ + RhCl2(OH) → RhCl2⁺ + OH + 2 e⁻", "note": "The methods disagree on the spin of RhCl2(OH): the triplet is lower in r²SCAN-D4, by up to 0.03 eV. The relaxed RhCl2(OH) is taken as the singlet in every method. The methods disagree on the spin of RhCl2⁺: the triplet is lower in ωB97M-V, by up to 0.05 eV. The relaxed RhCl2⁺ is taken as the quintet in every method.", "ωB97M-V": 12.43, "PBE0-D3(BJ)": 12.1, "r²SCAN-D4": 12.11, "B2GP-PLYP-D3(BJ)": 12.31, "CCSD(T)": 12.43}], "agreement": {"margin": 0.05, "all methods": {"on_each_member's_sign": {"agree": 3, "disagree": 0}, "on_each_pair's_order": {"agree": 3, "disagree": 0}}, "PBE0-D3(BJ) against ωB97M-V": {"on_each_member's_sign": {"agree": 3, "disagree": 0}, "on_each_pair's_order": {"agree": 3, "disagree": 0}, "mean_difference": -0.0867, "mean_absolute_difference_as_percent_of_the_mean_size": 1.4, "mean_absolute_difference_in_changes_between_members_as_percent_of_their_mean_size": 21.0}, "r²SCAN-D4 against ωB97M-V": {"on_each_member's_sign": {"agree": 3, "disagree": 0}, "on_each_pair's_order": {"agree": 3, "disagree": 0}, "mean_difference": 0.0533, "mean_absolute_difference_as_percent_of_the_mean_size": 2.3, "mean_absolute_difference_in_changes_between_members_as_percent_of_their_mean_size": 35.7}, "B2GP-PLYP-D3(BJ) against ωB97M-V": {"on_each_member's_sign": {"agree": 3, "disagree": 0}, "on_each_pair's_order": {"agree": 3, "disagree": 0}, "mean_difference": -0.0133, "mean_absolute_difference_as_percent_of_the_mean_size": 0.6, "mean_absolute_difference_in_changes_between_members_as_percent_of_their_mean_size": 8.6}, "CCSD(T) against ωB97M-V": {"on_each_member's_sign": {"agree": 3, "disagree": 0}, "on_each_pair's_order": {"agree": 3, "disagree": 0}, "mean_difference": 0.0733, "mean_absolute_difference_as_percent_of_the_mean_size": 0.6, "mean_absolute_difference_in_changes_between_members_as_percent_of_their_mean_size": 5.7}}}, {"quantity": "the threshold at 0 K of dissociative attachment, with the electron on what remains, in eV", "methods_and_checks": ["A threshold is the least energy that an electron has to bring for the parts at rest, with no barrier or resonance calculated, and a negative one means that the step gives out energy. Single points in PySCF, in a triple-zeta basis with diffuse functions (quadruple zeta for CCSD(T)), on ωB97X-D3(BJ) structures, with a shared spin–orbit shift and, unless the value is vertical, zero-point energy. A member may never have been made. Each ion has the lowest form that any start reached. Other isomers weren't searched for, and may lie lower. Thresholds of attachment aren't checked against measurements."], "members": [{"member": "e⁻ + Rh(OH) → Rh⁻ + OH", "note": "One determinant may give only part of the spin–orbit lowering of the free Rh⁻, so thresholds that produce it may be too high.", "ωB97M-V": 2.21, "PBE0-D3(BJ)": 2.0, "r²SCAN-D4": 2.04, "B2GP-PLYP-D3(BJ)": 1.98, "CCSD(T)": 1.88}, {"member": "e⁻ + RhCl(OH) → RhCl⁻ + OH", "note": "In ωB97M-V, RhCl⁻ is a mixture of spins (⟨S²⟩ is 1.00, against 0.75 for a pure doublet), and no energy is corrected for that.", "ωB97M-V": 1.4, "PBE0-D3(BJ)": 1.48, "r²SCAN-D4": 1.56, "B2GP-PLYP-D3(BJ)": 1.53, "CCSD(T)": 1.5}, {"member": "e⁻ + RhCl2(OH) → RhCl2⁻ + OH", "note": "The methods disagree on the spin of RhCl2(OH): the triplet is lower in r²SCAN-D4, by up to 0.03 eV. The relaxed RhCl2(OH) is taken as the singlet in every method. CCSD(T) is unsure, since its triples move it by 0.61 eV for this value.", "ωB97M-V": -1.29, "PBE0-D3(BJ)": -1.07, "r²SCAN-D4": -0.75, "B2GP-PLYP-D3(BJ)": -1.06, "CCSD(T)": -1.08}], "agreement": {"margin": 0.05, "all methods": {"on_each_member's_sign": {"agree": 3, "disagree": 0}, "on_each_pair's_order": {"agree": 3, "disagree": 0}}, "PBE0-D3(BJ) against ωB97M-V": {"on_each_member's_sign": {"agree": 3, "disagree": 0}, "on_each_pair's_order": {"agree": 3, "disagree": 0}, "mean_difference": 0.03, "mean_absolute_difference_as_percent_of_the_mean_size": 10.4, "mean_absolute_difference_in_changes_between_members_as_percent_of_their_mean_size": 12.3}, "r²SCAN-D4 against ωB97M-V": {"on_each_member's_sign": {"agree": 3, "disagree": 0}, "on_each_pair's_order": {"agree": 3, "disagree": 0}, "mean_difference": 0.177, "mean_absolute_difference_as_percent_of_the_mean_size": 17.8, "mean_absolute_difference_in_changes_between_members_as_percent_of_their_mean_size": 20.3}, "B2GP-PLYP-D3(BJ) against ωB97M-V": {"on_each_member's_sign": {"agree": 3, "disagree": 0}, "on_each_pair's_order": {"agree": 3, "disagree": 0}, "mean_difference": 0.0433, "mean_absolute_difference_as_percent_of_the_mean_size": 12.0, "mean_absolute_difference_in_changes_between_members_as_percent_of_their_mean_size": 13.1}, "CCSD(T) against ωB97M-V": {"on_each_member's_sign": {"agree": 3, "disagree": 0}, "on_each_pair's_order": {"agree": 3, "disagree": 0}, "mean_difference": -0.00667, "mean_absolute_difference_as_percent_of_the_mean_size": 13.1, "mean_absolute_difference_in_changes_between_members_as_percent_of_their_mean_size": 15.4}}}]}